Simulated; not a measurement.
{"formula": "Ca4AsPO", "space_group": "I4mm", "property": "point defect", "of": {"defect": "As on O's site"}, "method": {"name": "r²SCAN supercell at one k-point, searched from several starting structures in PBEsol, corrected for its size, and set against HSE06's band edges", "program": "VASP 6.6.1, with our DFT code for the band edges and the permittivity, and pydefect 0.10.1 for the correction"}, "notes": ["Charges from +3 to −1 were calculated, in a supercell of 49 atoms whose images lie 10.1 Å apart. There, at one mean-value k-point, away from Γ, VASP relaxed 15 defect structures with PBEsol, and then, with r²SCAN, the best at each charge that the defect held. A relaxation stops, often at its first step in the second functional, once it is predicted to gain under 4 meV more in the first or 8 meV in the second, and that gain is counted. One that runs out of steps may have up to 50 meV left. The size correction (after Kumagai and Oba) uses a static permittivity of 21 to 24 by axis.", "The remaining notes are on the crystal's structure and ground state.", "The gap in r²SCAN is typically 20 to 30% too narrow, by our tests."], "caution": "Some of these results are doubtful; see the notes after them.", "values": {"stable_charges": null, "transition_levels": null, "formation_energy_with_fermi_level_at_valence_band_top_eV": null, "formation_energy_with_fermi_level_in_mid_gap_eV": null}, "structure": {"cell": {"a": 4.508, "c": 15.245}, "sites": [["Ca", "2a", 0, 0, 0], ["Ca", "2a", 0, 0, 0.3455], ["Ca", "4b", 0, 0.5, 0.1679], ["As", "2a", 0, 0, 0.8071], ["P", "2a", 0, 0, 0.5342], ["O", "2a", 0, 0, 0.164]], "relaxed_in": "r²SCAN", "starting_structure": "a calculated one from the Alexandria database"}, "ground_state": {"method": "r²SCAN", "program": "our DFT code", "energy_above_hull_meV_per_atom": 1, "magnetic_order": "none"}, "notes_on_the_results": {"notes": ["The band edges are HSE06's, by our DFT code, 2.0 eV apart. Aligned by the mean electrostatic potential, HSE06's valence-band top lies 0.26 eV below r²SCAN's, and its conduction-band bottom 0.14 eV above r²SCAN's, whose gap is 1.63 eV with the supercell's settings. Unless it is said below, a deep level stays put while those edges move, so its depth changes by that edge's shift.", "The defect's levels aren't settled, since at a charge of +1 the whole cell rearranged. Started from the same rearrangement, the perfect supercell gains nothing that matters in PBEsol, so the rearrangement is the defect's own, and reaches too far for this cell.", "The study goes on without counting those runs of the defect, so none of the numbers below is settled. As the Fermi level rises through the gap, the defect's charge goes from +3 to +2, then −1. (+3/+2) lies 0.75 eV above the valence-band top and 1.28 eV below the conduction-band bottom. (+2/−1) isn't settled: at a charge of +1, a state that holds its electron may be missing. The charge of −1 may not be stable at all, since the state at a charge of +1 may lie lower.", "At a charge of −1, it has 6 Ca at 2.49 to 2.75 Å, where O had 6 Ca at 2.26 to 2.77 Å. At a charge of +2, with one unpaired electron and 71% of the atoms' spin on three As, it has 2 As at 2.64 Å and 3 Ca at 2.78 to 3.04 Å, where O had 6 Ca at 2.26 to 2.77 Å (of which 4 Ca are now 3.27 to 5.23 Å away), and lies 2.7 Å off the site, and one Ca atom has moved 1.2 Å away from the defect's site. At a charge of +3, it has 2 As at 2.48 to 2.51 Å and 2 Ca at 2.79 to 2.87 Å, where O had 6 Ca at 2.26 to 2.77 Å (of which 4 Ca are now 3.05 to 4.94 Å away), and lies 2.3 Å off the site, and one Ca atom has moved 1.6 Å away from the defect's site.", "Formation energy, not settled: 4.63 eV with the Fermi level in mid-gap (1.99 eV at the valence-band top and 3.62 eV at the conduction-band bottom), under the conditions of growth that favour the defect most, with chemical potentials, counted from the elements at 0 K, of −1.65 eV for As and −5.44 eV for O, in equilibrium with solid Ca₄As₂O from the Materials Project, solid Ca₄P₂O from the Materials Project and solid Ca₄P₃ (structure by analogy). Under the conditions that favour it least, it costs 0.97 eV more.", "At a charge of 0 the defect can capture an electron from the conduction-band bottom, which frees 1.42 eV. Its luminescence isn't settled, since its levels aren't, so these numbers are only for information. The atoms then move, by 4.3 amu^½ Å in mass-weighted distance, and give 0.42 eV to phonons, so the emission peaks at 0.99 eV. Of that relaxation, 0.18 eV is the correction for the cell's size, mostly for the ions' polarisation beyond it. The motion and its forces are only those within the cell. By the forces that set off that motion, the phonons' mean energy is 25 meV, and so the Huang–Rhys factor is 17. That makes the band 0.24 eV wide at half its height in the cold, and 0.36 eV at 300 K. The two states' parabolas cross 0.58 eV up, which is the classical barrier to capture without light. Any error in HSE06's gap passes into these energies. This capture is at the level (0/−1), 0.61 eV above the valence-band top and 1.42 eV below the conduction-band bottom. That isn't among the levels above, since the state at a charge of 0 misses being stable by 0.36 eV where it comes nearest. In that state the hole traps itself. It is shared by two As, which close from 3.88 to 3.57 Å and hold 35% and 18% of its orbital.", "At a charge of +1 at least one starting structure didn't settle, or rearranged the whole cell, and is left out.", "These further numbers aren't settled. Another state at a charge of +1 isn't counted, since the whole cell rearranged. If it is counted, then by r²SCAN's own states, at +3, +2, +1, 0 and −1, without the trapped one, (+2/+1) lies 0.87 eV above the valence-band top, and (+1/−1) lies 1.01 eV below the conduction-band bottom.", "At a charge of +2 and +3 it has moved so far that it is really an interstitial beside a vacancy. Only the nearest neighbours are listed, so longer bonds may be left out."], "on_the_method": {"known_error": "This sort of defect wasn't checked systematically, but donors' levels deeper than 0.1 eV were 0.4 eV from measured ones on average, and anion vacancies' 0.6 eV; formation energies were 0.5 eV off for Schottky and Frenkel pairs, nearly all in halides, and a like calculation of neutral oxygen vacancies was 0.8 eV off."}}, "run_times": {"this_property": ["Our DFT code, r²SCAN single point (7 atoms, 75 k-points): 5 s on 4 vCPUs (Intel Xeon).", "Our DFT code, HSE06 single point with band energies (7 atoms, 75 k-points, bands at 1 k-point): 16 s on 16 vCPUs (AMD EPYC).", "Our DFT code, r²SCAN single point with band energies (7 atoms, 147 k-points, bands at 4 k-points): 6 s on 4 vCPUs (Intel Xeon).", "Our DFT code, r²SCAN DFPT Γ-point phonons, permittivity and Born charges with their ground state (7 atoms, 100 k-points, 600-point k-mesh for the density and further k-points of its own for the field's response): 45 s on 16 vCPUs (Intel Xeon).", "pydefect, finite-size charge corrections, 29 runs: 2 to 3 s each on 4 vCPUs, summing to 65 s.", "Its runs, timed or not, include those on the perfect crystal, and any on an element, but not those behind its hull of competing phases."]}}